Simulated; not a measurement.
{"property": "capture of carriers at a defect's level", "host": "θ-Al₂O₃", "formula": "Al2O3", "space_group": "C2/m", "defect": "N on a site of O", "symbol": "N_O", "level": "(+3/+2)", "lies_on": "site 1 of O's 3 kinds (3 Al at a mean 1.83 Å in the crystal)", "series": ["Capture at the levels of N_O in θ-Al₂O₃", "Capture at the (+3/+2) level of N_O in θ-Al₂O₃, alone and with a neighbouring defect", "Capture at the (+3/+2) level of defects on a site of O in θ-Al₂O₃", "Capture at the (+3/+2) level of N on an anion's site, in several hosts"], "method": "Every value is calculated by DFT, and not measured, in our plane-wave PAW DFT code. Each is under its method's name: the screened hybrid HSE06; DD-r²SCAN, which is r²SCAN with a share of 1/ε∞ = 0.332 of unscreened exact exchange; the middle-range hybrid HISS; or plain r²SCAN, whose gap is too narrow. The cell has 190 sites, on r²SCAN's lattice, with one mean-value k-point and smooth cutoffs centred on 510 eV (HSE06 and HISS) and 540 eV (DD-r²SCAN and r²SCAN). Each charge's start came from a search of many sites, shapes and spins in r²SCAN and HSE06, on an earlier build. HSE06 relaxed those starts. To find two states that a downhill path joins, one charge's structure is then given the other charge and relaxed. Each method relaxed both states at those spins, and followed each along the line through the minima, with closed shells kept unpolarised. Lower electronic states were searched for at both minima's structures, and not at the other points. The points take a looser SCF tolerance than the default, which moved a test's energy by under 0.2 meV. Where the carrier leaves its orbital on the defect, the difference of the two curves is extended as a straight line. Levels have Kumagai and Oba's correction (Phys. Rev. B 89, 195205), and count from that method's own band edges. The ions beyond the cell are added, as a second vibration that a point charge displaces, to the relaxation energies, Huang–Rhys factors, light, barriers and cross-sections. Cross-sections follow Alkauskas, Yan and Van de Walle (Phys. Rev. B 90, 075202), on each method's anharmonic curves. All take HSE06's electron–phonon coupling with the bands within 26 meV of the edge, uncorrected for the cell's charge, and a point charge's Sommerfeld factor at HSE06's harmonic mean mass. That analysis is by our own code. There is no spin–orbit coupling, dispersion term, vibrational entropy or narrowing of the gap by vibrations.", "lab_check": {"result": "This kind missed most of the marks that were set before it was compared with measurements. Only its levels passed. The figures are HSE06's, mostly for Si, Ge and GaN, and no gate oxide or silicon nitride was checked.", "levels": "Passed in HSE06 and DD-r²SCAN, and missed in the other two. 55 of 57 were found, and missed by 0.13 eV on average (10% of the gap), and by up to 0.67. DD-r²SCAN's missed by 0.13, HISS's by 0.18 and r²SCAN's by 0.28. Differences within a host missed by 0.14 eV, which is 90% of their mean size, though those over 0.2 eV had the right sign in 93% of pairs. The only three in oxides (Ga₂O₃ and ZnO) were all about 0.4 eV too shallow (34 to 71% of their depth). HSE06's gaps of GaN and AlN are 8% too narrow, and the other hybrids' 5 to 16% too wide. Oxides' gaps may be further off.", "relaxation_energies": "Missed. 20 were too large by 0.17 eV on average (53% of the measured mean), as an offset and not a factor, and the other hybrids' were larger still. In GaN about 0.07 eV of that comes from how the measured ones are defined. Changes within a host were good to 28%, and those over 0.1 eV had the right sign in 96% of pairs. Ten phonon energies were 37% too low, largely as they leave out the ions beyond the cell.", "light": "Missed. All 16 energies were too low, by 0.45 eV on average (17%; DD-r²SCAN's missed by 12% and HISS's by 11%) and by up to 1.3 in ZnO, though changes over 0.2 eV within a host all had the right sign. Ten widths in GaN were within 11% on average, but their order was unreliable.", "cross_sections": "Missed badly. 30 of 44 got a value. The 16 that release under three times their relaxation energy were off by a median factor of 10, and by up to 10⁵. The other 14 were off by a median factor of about 6,000, and by up to 10¹⁰ or more, nearly all too low, as were all 7 at attractive centres.", "barriers": "Missed. The cross-sections' own had a value for only 11, which missed by 0.02 eV on average, or as much as their size. Of the 16 classical barriers on the curves, 8 were under 0.1 eV, and the rest were 0.12 to 2.3 eV. So a high barrier or a small cross-section here doesn't show that the real capture is slow."}, "known_error": "A random sample, of 69 levels of 25 defects, was repeated in HSE06 in a cell about twice as large, at one k-point. In gaps over 2 eV the levels moved by 0.3% of the gap on average, the relaxation energies by 1.5% of their mean and the barriers by 5% of theirs. In narrower gaps those were 1.3%, 7% and 27%, the last mostly in a few cases. Cross-sections typically moved under twofold, but at worst by over 10⁵ (in Ge). By the later, fuller set of those repeats, about one in nine distances between the minima, and one in seven Huang–Rhys factors, moved by 10% or more. Searching 26 crossings in all coordinates changed their barriers by about 20% of their mean, and lowered 5 by over 0.1 eV. In a small cell, VASP's HSE06 repeated 172 sums of the two relaxation energies to 0.3% of their mean in the wider gaps, and to 0.5% in the narrower. In one more it ended in another electronic state, and was 55% higher. A barrier that rests on an extended curve is rough. Searching 61 defects again, with three times the random moves, found a lower state at 7 of their 183 stable charges (4%).", "definitions": "Q is the mass-weighted distance along the straight line from the higher charge's minimum (x = 0) to the lower's (x = 1). A charge's relaxation energy is its energy at the other's structure above its own minimum. Its phonon energy is from the cell's curvature along Q about that minimum, and its Huang–Rhys factor counts the phonons in its relaxation. A barrier on the curves is the least classical energy at which the two states meet, with the carrier at its band's edge. Tunnelling or a crossing off the line can make a real activation energy far lower, and a repulsive centre's field adds to it. Marcus's is (released − λ)²/4λ, for the mean relaxation energy λ, where the two are within twofold. A capture is inverted if it releases more than the final charge's relaxation energy. Light's energies are vertical ones, between the level and that band's edge. They're given where they lie in the gap and both charges keep the carrier on the defect, and don't show that it glows. A width is at half height, for a Gaussian. It takes one vibration along the line for all those in the cell, and so is narrower than they would give wherever soft and stiff ones both take part. A cross-section is for direct capture by many phonons alone, into one final structure, and is the coefficient over √(3kT/m), with the density-of-states mass. It leaves out capture through excited or hydrogen-like states, other vibrations, Auger capture and light, so a real one can be far larger. The carrier is taken to be in its band, though many oxides trap holes by themselves. A host's atom between the sites, with an empty site beside it, has sometimes just swung aside by about 1 Å, with its bonds whole. A small v is a vacancy.", "notes_with_values_in_HSE06_unless_they_name_another_method": ["Some of these results are doubtful; see the notes after them."], "band_gap_eV": {"HSE06": 6.58, "DD-r²SCAN": 8.65, "HISS": 7.84, "r²SCAN": 5.57}, "level_above_valence_band_eV": {"HSE06": 0.43, "DD-r²SCAN": 1.34, "HISS": 0.99, "r²SCAN": -0.61}, "distance_between_the_minima_u½Å": {"HSE06": 4.65, "DD-r²SCAN": 4.63, "HISS": 4.69, "r²SCAN": 4.56}, "longest_move_of_an_atom_Å": {"HSE06": 0.68, "DD-r²SCAN": 0.7, "HISS": 0.71, "r²SCAN": 0.65}, "part_of_each_relaxation_energy_from_ions_beyond_the_cell_eV": 0.37, "states": [{"charge": 3, "net_spin_μB": 0, "structure_in_HSE06": "One N lies between the sites, with 2 O at 1.43 to 1.46 Å and 2 Al at 1.97 to 2.21 Å. A 3-fold site of O is empty, 1.36 Å from the N. Of the host's other atoms, these have drawn apart: Al–O from 1.87 to 2.74 Å and Al–O from 1.87 to 2.53 Å.", "relaxation_energy_eV": {"HSE06": 1.88, "DD-r²SCAN": 2.2, "HISS": 2.25, "r²SCAN": 1.06}, "phonon_energy_meV": {"HSE06": 74, "DD-r²SCAN": 78, "HISS": 82, "r²SCAN": 66}, "Huang_Rhys_factor": {"HSE06": 24.0, "DD-r²SCAN": 27.0, "HISS": 27.0, "r²SCAN": 14.0}}, {"charge": 2, "net_spin_μB": 1, "structure_in_HSE06": "Of the host's other atoms, these have drawn apart: Al–O from 1.87 to 2.96 Å.", "relaxation_energy_eV": {"HSE06": 5.2, "DD-r²SCAN": 5.68, "HISS": 5.7, "r²SCAN": 5.05}, "phonon_energy_meV": {"HSE06": 57, "DD-r²SCAN": 60, "HISS": 60, "r²SCAN": 56}, "Huang_Rhys_factor": {"HSE06": 88.0, "DD-r²SCAN": 93.0, "HISS": 93.0, "r²SCAN": 88.0}}], "electron_capture": {"reaction": "N_O(+3) + e⁻ → N_O(+2)", "centre": "attractive", "energy_released_eV": {"HSE06": 6.15, "DD-r²SCAN": 7.31, "HISS": 6.85, "r²SCAN": 6.18}, "barrier_rests_on_an_extended_curve_in": "HSE06, DD-r²SCAN, HISS and r²SCAN", "barrier_on_the_curves_eV": {"HSE06": "0.0 to 0.2, by where the extension begins", "DD-r²SCAN": "0.1 to 0.5, by where the extension begins", "HISS": "0.0 to 0.2, by where the extension begins", "r²SCAN": "0.1 to 0.3, by where the extension begins"}, "emitted_light_eV": {"HSE06": 0.95, "DD-r²SCAN": 1.63, "HISS": 1.15, "r²SCAN": 1.13}, "no_cross_section": "The curves give none."}, "hole_capture": {"reaction": "N_O(+2) + h⁺ → N_O(+3)", "centre": "repulsive", "energy_released_eV": {"HSE06": 0.43, "DD-r²SCAN": 1.34, "HISS": 0.99, "r²SCAN": -0.61}, "absorbed_light_that_frees_the_carrier_eV": {"HSE06": 5.62, "DD-r²SCAN": 7.02, "HISS": 6.69, "r²SCAN": 4.44}, "doubts_on_the_cross_section": "In DD-r²SCAN the curves cross close to the minimum at which the coupling was taken, where a coupling that is linear in the move vanishes, so the cross-section may be off tenfold or more, mostly by being too small. A point charge overstates the repulsion of so heavy or weakly screened a carrier.", "direct_multiphonon_cross_section_at_300_K_cm²": {"HSE06": "under 1e-24", "DD-r²SCAN": "under 1e-24", "HISS": "under 1e-24", "r²SCAN": "under 1e-24"}, "in_HSE06": {"coupling_eV_per_u½Å": 0.044, "coupling_taken_at": "N_O(+2)", "Sommerfeld_factor_at_300_K": 8.1e-12}}, "agreement_between_methods": {"the_level_lies": {"in the gap's lower half": "HSE06, DD-r²SCAN and HISS", "outside the gap": "r²SCAN"}, "the_electron's_capture_is": {"inverted": "HSE06, DD-r²SCAN, HISS and r²SCAN"}, "the_hole's_capture_is": {"not inverted": "HSE06, DD-r²SCAN, HISS and r²SCAN"}, "range_of_λ_among_the_hybrids_as_percent_of_its_mean": 11}, "atoms_in_HSE06": {"orbital_that_takes_the_carrier": "By Löwdin's projections at x = 0.5 and one k-point, which can make like atoms differ, it has 54% on N1 (mostly p), 22% on O2 (mostly p) and 11% on O1 (mostly p), and 0% on the half of the atoms that is furthest from the defect.", "bonds_and_near_distances_that_change_most_Å_from_+3_to_+2": ["O2–N1 1.462 → 2.557", "Al4–O2 2.744 → 1.855", "Al2–O3 1.872 → 2.014", "Al4–O5 1.811 → 1.951", "O4–Al5 2.118 → 1.992", "Al2–N1 2.205 → 2.080"], "columns": "atom | place at x = 0, in Å from the defect's middle | move to x = 1, in Å | moments at x = 0 and 1, in μB | Bader charges likewise", "nearest_atoms": ["N1 | -0.31 -0.53 0.29 | 0.08 0.52 -0.20 | 0.00 0.61 | -0.45 -0.76", "O1 | -1.70 -0.68 0.60 | 0.21 0.25 -0.17 | 0.00 0.21 | -1.08 -0.99", "O2 | 0.14 -1.88 -0.01 | 0.15 -0.59 -0.30 | 0.00 0.03 | -1.10 -1.70", "Al1 | 0.72 0.41 1.68 | 0.02 0.07 -0.02 | 0.00 0.03 | 2.55 2.55", "Al2 | 0.64 -0.98 -1.64 | -0.05 -0.08 0.14 | 0.00 0.02 | 2.58 2.58", "Al3 | 0.67 2.18 -1.64 | -0.01 -0.05 0.02 | 0.00 0.01 | 2.58 2.58", "O3 | 0.79 0.54 -2.72 | -0.01 -0.01 0.01 | 0.00 0.00 | -1.74 -1.73", "O4 | -1.16 -3.80 -2.02 | -0.05 -0.05 -0.05 | 0.00 0.00 | -1.72 -1.72", "Al4 | 0.67 -4.03 -1.63 | -0.04 0.13 0.19 | 0.00 0.00 | 2.58 2.59", "O5 | 0.79 -5.35 -2.87 | -0.01 0.05 0.07 | 0.00 0.00 | -1.73 -1.73", "Al5 | -1.08 -5.34 -3.47 | 0.01 0.04 0.05 | 0.00 0.00 | 2.59 2.59"]}, "curves_in_HSE06": {"columns": "x | Q in u½Å | the cell's energy in eV above its own minimum, of N_O(+3) | of N_O(+2). Brackets mark a point that the curve leaves out, as one charge's electrons are changing their state there or before it, and a dash one that wasn't obtained.", "points": ["-0.32 | -1.49 | 2.673 | –", "-0.26 | -1.19 | 1.451 | (6.533)", "-0.18 | -0.85 | 0.617 | (5.689)", "-0.15 | -0.68 | 0.355 | (5.412)", "0.00 | 0.00 | 0.000 | (4.830)", "0.17 | 0.77 | 0.227 | 3.629", "0.33 | 1.55 | 0.624 | 2.326", "0.50 | 2.32 | 0.968 | 1.379", "0.67 | 3.10 | 1.201 | 0.678", "0.83 | 3.87 | 1.354 | 0.192", "1.00 | 4.65 | 1.518 | 0.000", "1.15 | 5.33 | (1.877) | 0.202", "1.25 | 5.80 | (2.378) | 0.641", "1.35 | 6.27 | (3.234) | 1.453", "1.44 | 6.70 | (4.475) | 2.665"]}, "host_crystal": {"primitive_cell_Å": ["0.0000 2.9100 0.0000", "-1.3533 0.0000 5.4554", "5.9045 -1.4550 -0.0128"], "supercell_matrix": [[4, -1, 0], [1, -1, -2], [3, 2, 1]], "nearest_image_Å": 12.9, "means_over_directions_in_r²SCAN": {"optical_permittivity": 3.01, "static_permittivity": 8.41, "mean_longitudinal_optical_phonon_meV": 105}, "masses_of_one_band_and_valley_in_HSE06": {"electron": {"density_of_states": 0.38, "harmonic_mean": 0.38}, "hole": {"density_of_states": 6.6, "harmonic_mean": 4.1}}}, "notes_on_the_results": {"notes_with_values_in_HSE06_unless_they_name_another_method": ["In N_O(+3), N has left its site.", "The search for starts, in HSE06 or r²SCAN, met a state a little under its own lowest N_O(+3), at this charge or another, in which the host had rearranged further or another defect had formed. That state wasn't taken as a start.", "At the other charge's structure N_O(+3) has a lower electronic state than the one whose values are given: by 0.30 eV in HSE06 (net spin 0 μB), 0.13 eV in DD-r²SCAN (net spin 0 μB), 0.09 eV in HISS (net spin 2 μB) and 0.43 eV in r²SCAN (net spin 2 μB).", "In HSE06, DD-r²SCAN, HISS and r²SCAN the carrier changes its orbital on the defect between the minima. The curves keep to one orbital, so barriers beyond that change are less sure.", "In HSE06, DD-r²SCAN, HISS and r²SCAN an atom moves by over 0.6 Å, so one straight vibration describes the change only roughly.", "In r²SCAN the level lies outside the gap, so one of the two charges would give up its carrier to a band.", "In r²SCAN the relaxation energy of N_O(+3) is from a calculated point that the curves leave out, where the carrier has partly spread. The extended curve passes above it, at 1.58 eV, since the spreading lowers that point and the extension can overshoot."]}, "run_times": ["HSE06 relaxation and search for lower electronic states in our DFT code, 2 runs (190 atoms): 17 to 23 s each on one H100.", "HSE06 relaxation and search for lower electronic states in our DFT code (190 atoms): 827 s on 32 vCPUs (Intel Xeon 6975P-C).", "HSE06 in our DFT code: both charges' relaxations, the points of both curves, and the searches for lower electronic states (190 atoms): 219 s on one H100.", "HSE06 relaxation of the perfect supercell, and band edges in the primitive cell, in our DFT code (190 atoms): 13 s on one H100.", "HSE06 electron–phonon couplings with the band edges in our DFT code (190 atoms): 121 s on one H100.", "DD-r²SCAN in our DFT code: both charges' relaxations, the points of both curves, and the searches for lower electronic states (190 atoms): 262 s on one H100.", "DD-r²SCAN relaxation of the perfect supercell, and band edges in the primitive cell, in our DFT code (190 atoms): 14 s on one H100.", "HISS in our DFT code: both charges' relaxations, the points of both curves, and the searches for lower electronic states (190 atoms): 232 s on one H100.", "HISS relaxation of the perfect supercell, and band edges in the primitive cell, in our DFT code (190 atoms): 23 s on one H100.", "r²SCAN in our DFT code: both charges' relaxations, the points of both curves, and the searches for lower electronic states (190 atoms): 681 s on 32 vCPUs (Intel Xeon 6975P-C).", "r²SCAN relaxation of the perfect supercell, and band edges in the primitive cell, in our DFT code (190 atoms): 19 s on 32 vCPUs (AMD EPYC)."]}